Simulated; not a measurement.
{"conductor": "CuAl2 (θ phase)", "grain_boundary": "asymmetric 31° boundary (-5 -3 4)/(-3 2 1)", "guest": "C", "series": ["One C atom in each repeat of the asymmetric 31° boundary (-5 -3 4)/(-3 2 1) of CuAl2 (θ phase)"], "method_of_the_energies": "Plane-wave PAW DFT in our DFT code, at 0 K, without vibrations or spin–orbit coupling. The periodic cell has 236 atoms, and two boundaries about 15 Å apart, which an inversion makes alike. r²SCAN relaxed its atoms (to 0.015 eV/Å, on a coarser mesh, and without the program's test for saddles) and its third vector. The energies are single points on a mesh of 18 k-points in the whole zone, in a single layer along the normal, with a Gaussian smearing of 0.15 eV extrapolated to none, and with the search for lower electronic states on. Those in PBEsol and RPBE are on r²SCAN's structures, scaled evenly to each method's own bulk volume. The plane waves fade out smoothly around 540 eV in r²SCAN, 510 eV in PBEsol and 510 eV in RPBE. The segregation energy is the cost of moving the guest to the boundary from the perfect crystal, so a negative one favours the boundary. In the perfect crystal the guest is taken as an added atom, and has the lowest of 3 forms that r²SCAN relaxed, in holes that a learned potential proposed. That cell is fixed, and has 144 sites and 66 k-points. Any of the host's formula units that are gained or lost count at the bulk's energy. The clean boundary has the same cutoffs and k-points.", "method_of_the_resistance": "Landauer transmission at zero bias between two semi-infinite perfect crystals, from plane-wave PAW DFT in our DFT code, in r²SCAN, PBEsol and LAK (the meta-GGA of Lebeda, Aschebrock and Kümmel), all on one structure. The junction's potential comes from a slab of 346 atoms, with about 15 Å or more of each crystal, k-points that span 38 Å or more, a Gaussian smearing of 0.1 eV and no search for lower electronic states. Each crystal's potential comes from a bulk run of its own. The plane waves fade out smoothly around 540 eV in r²SCAN, 510 eV in PBEsol and 570 eV in LAK. The conductance per area, G, is averaged over the electrons' energies at 300 K, with the atoms at rest, and is summed over 42 inequivalent k-points in r²SCAN, on a fixed mesh of 10×8. With G₁ and G₂ the perfect crystals' ballistic conductances, the specific resistance is 1/G − (1/G₁ + 1/G₂)/2, a formula that takes the arriving electrons' directions to be randomised. 1 fΩ m² is 10⁻¹⁵ Ω m². The junction is one boundary of the periodic cell, cut midway to the next on each side, and not relaxed again. The program's second, refined self-consistent run was left out.", "structure_found_by": "The clean boundary is the lowest that r²SCAN relaxed after a search on learned potentials. The learned potential PET-MAD relaxed one C atom in each of 199 of the boundary's holes, which gave 95 unlike sites that lie within 4 Å of its plane and beside a disturbed atom. This series takes that potential's three lowest, and others spread evenly over its ranks. This one was number 1 from the lowest, and r²SCAN relaxed it, with no annealing. The guests repeat with the cell.", "tests": "For three lone O and C atoms at such boundaries in Ru and Cu, finer meshes at the boundary changed the segregation energy by at most 0.025 eV (2.5%). A finer sum over k-points, with 15 Å of each crystal in place of 11, changed the added resistance by at most 3% of itself. Thicker grains weren't tested with a guest. Without one, grains about 1.7 times as thick changed the resistance by 7% in MoSi2, by 4% in Cu and by under 2% in seven other conductors. On 15 ordered grain boundaries in 11 conductors, 25 Å of each crystal in the slab changed the resistance by at most 0.5%. As a second code, SIESTA with TBtrans repeated 21 of our smaller general boundaries and faults in PBEsol, on the same structures and by the same formula. Of those, 9 had guests, and all were drawn at random. Our DFT code's whole resistance differed from SIESTA's by a median 0.9%, and by at most 19%.", "lab_check": "We found no usable measurement of what a known amount of an impurity adds to a boundary's resistance. On elemental metals' clean boundaries this method missed its lab check, as in earlier studies, since real polycrystals resisted up to several times as much. These energies haven't been compared with measurements.", "geometry": {"chosen": "At random, from the boundaries with unlike planes on the two sides that fit a small periodic cell, are turned by over 15° and lie over 10° from a symmetric one. It stands for a general boundary, but isn't a draw from a real film's.", "lower grain": {"plane": "(-5 -3 4)", "along_x": "[1 -3 -1]"}, "upper grain": {"plane": "(-3 2 1)", "along_x": "[-1 -1 -1]"}, "disorientation_deg": 31, "that_smallest_equivalent_rotation's_axis_from_the_boundary's_normal_deg": 90, "largest_strain_of_either_grain_in_the_plane_percent": 0.4, "r²SCAN_lattice_constants_A": [6.001, 6.001, 4.8]}, "guests_per_nm2": 0.91, "segregation_energy_eV": {"r²SCAN": -0.83, "PBEsol": -0.75, "RPBE": -0.71}, "resistance": {"r²SCAN": {"specific_resistance_fOhm_m2": 1.1, "conductance_per_fOhm_m2": 0.4629, "perfect_crystal's_ballistic_conductance_per_fOhm_m2": {"lower grain": 0.962, "upper grain": 0.933}, "percent_of_channels_reflected": {"lower grain": 51.9, "upper grain": 50.4}, "percent_that_must_reflect_for_want_of_a_channel_at_the_same_wavevector_of_this_cell": {"lower grain": 7.0, "upper grain": 4.0}, "change_in_the_resistance_on_every_other_k_point_percent": -0.5}, "PBEsol": {"specific_resistance_fOhm_m2": 1.04, "conductance_per_fOhm_m2": 0.4862, "perfect_crystal's_ballistic_conductance_per_fOhm_m2": {"lower grain": 0.995, "upper grain": 0.964}, "percent_of_channels_reflected": {"lower grain": 51.1, "upper grain": 49.6}, "percent_that_must_reflect_for_want_of_a_channel_at_the_same_wavevector_of_this_cell": {"lower grain": 6.0, "upper grain": 3.0}, "change_in_the_resistance_on_every_other_k_point_percent": 0.2}, "LAK": {"specific_resistance_fOhm_m2": 1.14, "conductance_per_fOhm_m2": 0.4512, "perfect_crystal's_ballistic_conductance_per_fOhm_m2": {"lower grain": 0.944, "upper grain": 0.915}, "percent_of_channels_reflected": {"lower grain": 52.2, "upper grain": 50.7}, "percent_that_must_reflect_for_want_of_a_channel_at_the_same_wavevector_of_this_cell": {"lower grain": 7.0, "upper grain": 4.0}, "change_in_the_resistance_on_every_other_k_point_percent": -0.8}}, "its_range_across_methods_as_percent_of_their_mean": 9.5, "resistivity_that_one_such_boundary_across_a_line_every_10_nm_would_add_uOhm_cm": {"r²SCAN": 11.0, "PBEsol": 10.4, "LAK": 11.4}, "the_clean_boundary": {"r²SCAN_energy_J_m2": 0.49, "specific_resistance_fOhm_m2": {"r²SCAN": 0.999, "PBEsol": 0.932, "LAK": 1.03}}, "added_resistance": {"fOhm_m2": {"r²SCAN": 0.105, "PBEsol": 0.104, "LAK": 0.106}, "as_percent_of_the_clean": {"r²SCAN": 10.5, "PBEsol": 11.2, "LAK": 10.3}, "agreement": "Every method has the resistance rise.", "fOhm_m2_on_every_other_k_point": {"r²SCAN": 0.093, "PBEsol": 0.09, "LAK": 0.092}}, "the_boundary": {"about": "In r²SCAN, against the perfect crystal with as many atoms. An atom is disturbed if its dozen or so nearest neighbours lie, as a root mean square, over 0.24 Å from their places on either side, where one of the wrong element counts as missing. Those counts, the distances and the holes are of the host's atoms alone. A guest's neighbours reach to 1.25 times its shortest bond to another element, allowing for the atoms' sizes.", "guests": [{"height_over_the_boundary's_plane_A": 1.6, "neighbours_A": [["Al", 1.97], ["Al", 1.97], ["Al", 2.02], ["Al", 2.06], ["Al", 2.07]], "Voronoi_volume_A3": 10.2}], "the_guest_in_the_bulk": {"sort": "an added atom", "neighbours_A": [["Al", 1.96], ["Al", 1.96], ["Al", 1.96], ["Al", 1.96]], "Voronoi_volume_A3": 10.9}, "farthest_that_a_host_atom_moved_A": 0.5, "with_the_guests": {"repeat's_area_A2": 110.3, "excess_volume_A3_per_A2": 0.09, "disturbed_atoms_per_nm2": 44.4, "thickness_of_their_layer_A": 7.6, "change_in_pairs_within_2.96_A_per_nm2": {"Al–Al": 27.2, "Al–Cu": -3.6, "Cu–Cu": 0.9}, "shortest_distances_A": {"Al–Al": {"here": 2.62, "in_the_bulk": 2.7}, "Al–Cu": {"here": 2.35, "in_the_bulk": 2.56}, "Cu–Cu": {"here": 2.36, "in_the_bulk": 2.4}}, "roomiest_hole's_distance_to_its_atoms_A": {"here": 2.1, "in_the_bulk": 1.85}}, "clean": {"repeat's_area_A2": 110.3, "excess_volume_A3_per_A2": 0.05, "disturbed_atoms_per_nm2": 42.6, "thickness_of_their_layer_A": 7.5, "change_in_pairs_within_2.96_A_per_nm2": {"Al–Al": 19.9, "Al–Cu": -2.7, "Cu–Cu": -0.9}, "shortest_distances_A": {"Al–Al": {"here": 2.62, "in_the_bulk": 2.7}, "Al–Cu": {"here": 2.34, "in_the_bulk": 2.56}, "Cu–Cu": {"here": 2.35, "in_the_bulk": 2.4}}, "roomiest_hole's_distance_to_its_atoms_A": {"here": 2.13, "in_the_bulk": 1.85}}}, "structure": {"repeat_in_the_plane_A": [[9.7691, 0.0, 0.0], [3.799, 11.289, 0.0]], "lower_crystal": {"fills_the_heights_below_A": 0.0, "vectors_A": [[-9.7691, 0.0, 0.0], [-3.799, -11.289, 0.0], [3.1029, 3.6834, 0.7826]], "atoms_A": [["Cu", 4.945, 4.665, 0.39], ["Cu", 4.364, 6.385, 1.958], ["Al", 1.897, 4.62, -2.565], ["Al", 6.161, 6.907, 0.218], ["Al", 4.988, 5.257, -2.099], ["Al", 3.07, 6.271, -0.249]]}, "atoms_between_A": [["Al", 6.17, 6.91, 0.212], ["Al", 10.507, 5.025, 0.246], ["Cu", 4.943, 4.654, 0.383], ["Cu", 11.712, 10.303, 0.395], ["Al", 6.174, 9.971, 0.54], ["Al", 10.502, 8.068, 0.571], ["Al", 9.256, 10.601, 1.012], ["Al", 3.825, 8.712, 1.027], ["Cu", 1.262, 2.706, 1.159], ["Cu", 8.043, 8.376, 1.183], ["Al", 5.483, 2.326, 1.294], ["Al", 9.814, 0.47, 1.332], ["Al", 8.585, 2.969, 1.785], ["Al", 3.123, 1.095, 1.825], ["Cu", 4.37, 6.398, 1.933], ["Cu", 7.36, 0.728, 1.963], ["Al", 8.597, 6.055, 2.081], ["Al", 3.131, 4.162, 2.108], ["Al", 6.263, 4.769, 2.539], ["Al", 11.667, 6.675, 2.557], ["Cu", 10.456, 4.433, 2.729], ["Cu", 7.458, 10.099, 2.772], ["Al", 6.232, 7.872, 2.883], ["Al", 11.675, 9.735, 2.913], ["Al", 4.997, 10.398, 3.365], ["Al", 9.317, 8.485, 3.392], ["Cu", 6.777, 2.454, 3.495], ["Cu", 3.776, 8.148, 3.502], ["Al", 1.204, 2.132, 3.663], ["Al", 5.575, 0.213, 3.722], ["Al", 4.29, 2.706, 3.997], ["Al", 8.682, 0.867, 4.172], ["Cu", 9.84, 6.164, 4.278], ["Al", 4.246, 5.759, 4.341], ["Cu", 3.051, 0.532, 4.352], ["Al", 8.682, 3.854, 4.465], ["Al", 7.412, 6.439, 4.818], ["Cu", 6.235, 4.208, 5.013], ["Al", 1.853, 4.526, 5.03], ["Cu", 13.019, 9.931, 5.118], ["Al", 11.686, 7.726, 5.152], ["Al", 7.449, 9.53, 5.276], ["Al", 5.121, 8.254, 5.634], ["Al", 10.571, 10.176, 5.846], ["Cu", 9.276, 7.913, 5.899], ["Cu", 2.355, 2.243, 5.955], ["Al", 6.816, 1.913, 5.975], ["Al", 5.133, 11.257, 6.283], ["Al", 4.475, 0.637, 6.388], ["Al", 4.206, 3.773, 6.406], ["Cu", 5.548, 5.994, 6.44], ["Al", 9.733, 2.612, 6.635], ["Al", 9.625, 5.552, 6.695], ["Cu", 8.629, 0.348, 6.893], ["Al", 3.121, 6.213, 6.975], ["Al", 7.339, 7.628, 7.409], ["Al", 3.317, 9.175, 7.44], ["Cu", 8.72, 9.745, 7.526], ["Al", 6.845, 4.349, 7.58], ["Al", 10.778, 7.761, 7.863], ["Cu", 5.348, 2.298, 8.024], ["Cu", 5.022, 7.402, 8.262], ["Al", 1.753, 4.19, 8.293], ["Al", 2.757, 1.617, 8.3], ["Al", 6.323, 10.089, 8.536], ["Cu", 4.464, 4.682, 8.608], ["Al", 7.786, 2.004, 8.621], ["Cu", 9.002, 4.245, 8.627], ["Al", 10.992, 10.363, 8.675], ["Al", 0.04, 0.065, 9.226], ["Al", 4.868, 0.245, 9.365], ["Cu", 7.571, 6.173, 9.42], ["Cu", 2.791, 6.305, 9.463], ["Al", 8.817, 8.488, 9.711], ["C", 2.065, 2.761, 9.744], ["Al", 3.923, 8.554, 9.995], ["Al", 10.076, 5.978, 10.116], ["Cu", 6.432, 8.222, 10.248], ["Cu", 11.254, 8.24, 10.279], ["Al", 9.944, 2.738, 10.31], ["Al", 5.404, 2.946, 10.409], ["Al", 5.217, 6.042, 10.481], ["Al", 2.931, 4.22, 10.847], ["Al", 7.701, 4.187, 10.907], ["Cu", 5.317, 10.269, 11.014], ["Al", 2.655, 1.268, 11.045], ["Cu", 10.123, 10.225, 11.05], ["Al", 7.57, 1.134, 11.174], ["Al", 7.665, 9.896, 11.787], ["Cu", 5.091, 0.83, 11.824], ["Cu", 10.012, 0.79, 11.861], ["Al", 12.49, 9.948, 11.892], ["Al", 7.679, 6.793, 11.955], ["Al", 2.782, 6.827, 11.978], ["Al", 10.028, 8.078, 12.489], ["Al", 5.207, 8.097, 12.514], ["Cu", 8.889, 2.765, 12.633], ["Cu", 3.975, 2.759, 12.633], ["Al", 10.085, 5.006, 12.665], ["Al", 5.223, 4.919, 12.847], ["Al", 6.419, 2.461, 13.362], ["Cu", 2.732, 4.679, 13.363], ["Al", 1.515, 2.452, 13.387], ["Cu", 7.673, 4.69, 13.421], ["Al", 10.181, 10.718, 13.566], ["Al", 5.327, 10.714, 13.566], ["Al", 3.877, 0.648, 14.064], ["Al", 8.762, 0.64, 14.079], ["Cu", 11.34, 6.638, 14.17], ["Cu", 6.468, 6.632, 14.205], ["Al", 7.713, 8.855, 14.271], ["Al", 12.597, 8.85, 14.301], ["Al", 8.906, 6.363, 14.881], ["Al", 4.007, 6.339, 14.895], ["Cu", 10.149, 8.584, 14.963], ["Cu", 5.271, 8.576, 14.97], ["Al", 4.02, 3.288, 15.12], ["Al", 8.913, 3.272, 15.135]], "upper_crystal": {"fills_the_heights_above_A": 15.374, "vectors_A": [[-4.8846, 0.0, 0.0], [1.0856, -11.289, 0.0], [-2.3837, 3.8727, 1.57]], "atoms_A": [["Cu", 11.338, 6.637, 14.198], ["Cu", 10.149, 8.576, 14.981], ["Al", 8.916, 3.284, 15.125], ["Al", 10.07, 8.057, 12.484], ["Al", 10.089, 4.991, 12.699], ["Al", 8.897, 6.35, 14.909]]}}, "run_times": ["relaxations of the guest in the boundary's holes, on the learned potential PET-MAD (236 atoms): 800 s on 32 vCPUs (AMD EPYC).", "r²SCAN relaxation of the boundary with its guest, in our DFT code (236 atoms): 412 s on 16 vCPUs (AMD EPYC 9755).", "r²SCAN single points of the grains' perfect crystals, in our DFT code (6 atoms): 6 s on one H200.", "r²SCAN relaxation of the clean boundary, in our DFT code (234 atoms): 15 s on one H200.", "relaxations of the guest in the perfect crystal's holes, on the learned potential PET-MAD (145 atoms): 121 s on 32 vCPUs (AMD EPYC).", "r²SCAN relaxation of the guest in the perfect crystal, in our DFT code, 3 runs (145 atoms): 13 to 15 s each on one H200.", "r²SCAN single point of the perfect supercell, in our DFT code, 2 runs (144 atoms): 9 to 60 s each on one H200.", "r²SCAN single point of the guest in the perfect crystal, in our DFT code (145 atoms): 52 s on one H200.", "PBEsol relaxation of the bulk, in our DFT code (6 atoms): 36 s on 16 vCPUs (AMD EPYC).", "PBEsol single point of the guest in the perfect crystal, in our DFT code (145 atoms): 30 s on one H200.", "PBEsol single point of the perfect supercell, in our DFT code (144 atoms): 23 s on one H200.", "RPBE relaxation of the bulk, in our DFT code (6 atoms): 35 s on 16 vCPUs (AMD EPYC).", "RPBE single point of the guest in the perfect crystal, in our DFT code (145 atoms): 40 s on one H200.", "RPBE single point of the perfect supercell, in our DFT code (144 atoms): 26 s on one H200.", "r²SCAN single point of the bicrystal with its guests, in our DFT code (236 atoms): 671 s on 32 vCPUs (AMD EPYC).", "r²SCAN single points of the grains' perfect crystals, in our DFT code (6 atoms): 16 s on one H100.", "PBEsol single point of the bicrystal with its guests, in our DFT code (236 atoms): 901 s on 32 vCPUs (Intel Xeon).", "PBEsol single points of the grains' perfect crystals, in our DFT code (6 atoms): 13 s on one H100.", "RPBE single point of the bicrystal with its guests, in our DFT code (236 atoms): 333 s on 32 vCPUs (AMD EPYC).", "RPBE single points of the grains' perfect crystals, in our DFT code (6 atoms): 15 s on one H100.", "r²SCAN single point of the bicrystal, in our DFT code (234 atoms): 45 s on one H100.", "PBEsol single point of the bicrystal, in our DFT code (234 atoms): 30 s on one H100.", "RPBE single point of the bicrystal, in our DFT code (234 atoms): 33 s on one H100.", "r²SCAN transmission in our DFT code, 2 runs (345 to 346 atoms): 154 to 157 s each on one H100.", "PBEsol transmission in our DFT code, 2 runs (345 to 346 atoms): 129 to 131 s each on one H100.", "LAK transmission in our DFT code, 2 runs (345 to 346 atoms): 161 to 163 s each on one H100.", "r²SCAN relaxation of the boundary with its guests taken out again, in our DFT code (234 atoms): 431 s on 16 vCPUs (AMD EPYC 9755)."]}